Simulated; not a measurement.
{"formula": "Ce2HfNbN5", "space_group": "Cmc2_1", "property": "altermagnetism and spin splitting", "method": {"name": "r²SCAN", "program": "The DFT code and BoltzTraP2 26.3.1", "known_error": "Its classing of a given order agreed with a second analysis for all 137 antiferromagnets in our tests, and r²SCAN overstated the largest splitting by 40% in the one metal that we set against photoemission (Yang et al., arXiv:2405.12575)."}, "notes": ["The remaining notes are on the crystal's structure and ground state.", "r²SCAN leaves the 4f electron of trivalent Ce at the Fermi level, which can make an insulator a metal. A partly filled 4f shell has several states in r²SCAN, and a calculation can end in one that is up to 0.1 eV per atom above the lowest.", "r²SCAN can give a metal moments that are too large, or that the real one lacks, and can choose the wrong order."], "caution": "Some of these results are doubtful; see the notes after them.", "structure": {"cell": {"a": 3.388, "b": 13.703, "c": 10.683}, "sites": [["Ce", "4a", 0, 0.1144, 0], ["Ce", "4a", 0, 0.1445, 0.4142], ["Hf", "4a", 0, 0.2187, 0.6934], ["Nb", "4a", 0, 0.483, 0.2333], ["N", "4a", 0, 0.056, 0.6512], ["N", "4a", 0, 0.2789, 0.0493], ["N", "4a", 0, 0.3096, 0.3194], ["N", "4a", 0, 0.3744, 0.6945], ["N", "4a", 0, 0.4955, 0.9112]], "relaxed_in": "r²SCAN", "starting_structure": "a calculated one from the Alexandria database"}, "values": {"is_altermagnet": true, "largest_spin_moment_within_a_sphere_μB": 0.73, "wave_type": "d", "mean_splitting_in_the_top_1_eV_of_filled_states_eV": 0.013, "mean_splitting_in_the_bottom_1_eV_of_empty_states_eV": 0.014, "largest_splitting_in_those_filled_states_eV": 0.118, "largest_spin_polarisation_of_a_current_percent": 26, "is_clearly_below_other_sorts_of_order": false, "best_other_order_less_best_altermagnet_meV_per_magnetic_atom": -1.4}, "ground_state": {"method": "r²SCAN", "program": "dft", "energy_above_hull_meV_per_atom": 37, "magnetic_order": "antiferromagnetic", "kind_of_order_is_decided_in_this_method": false}, "notes_on_the_results": {"notes": ["In the calculated order, spins are parallel out to 3.39 Å, and opposed in all of the Ce1–Ce2 pairs at 3.66 Å and in all at 3.83 Å. An element's sites are numbered as they come in the structure. The real crystal's pattern can be another.", "It is an altermagnet, of d-wave type. No translation or inversion takes one spin's atoms to the other's, but a twofold screw rotation does. So the two spins' bands are split, with a sign that changes across two surfaces through Γ. Of the orders that were searched, the best that isn't an altermagnet lies within 4 meV per Ce of it, which is too close to rank. That compares the best order of each sort on the structure and k-points of the search's rougher runs, and so leaves out what each gains by relaxing. An order that alternates from cell to cell is no altermagnet. For each of the 7 distinct ways to double the cell, the one that is most like this order was also run, with no atom moved from this order's own relaxed structure. The lowest of those, which alternates across the (010) planes, lies within 4 meV per Ce of it, which is too close to rank. The energy that is given for the best other order counts the lowest of the doubled cells too.", "The splittings leave out spin–orbit coupling, and are between each band and the same band of the other spin at its k-point. A mean splitting is over a mesh of 1,009 k-points that is skewed to keep off the planes where symmetry allows no splitting. The largest splitting found in the top 1 eV of the filled states is 0.12 eV, between −0.16 and −0.04 eV from the Fermi level, at a point near k = (0.07, 0.67, 0.4). Bands are paired in order of energy, which understates a splitting where they cross. By BoltzTraP2, at 300 K and with one relaxation time for both spins, a current is polarised by up to 26%, one way roughly along [3 0 1] and the other way roughly along [3 0 −1]. Here k is in the reciprocal axes of the conventional cell.", "The remaining notes are on the crystal's structure and ground state.", "The magnetic order is undecided, since the lowest states are too close to rank with confidence.", "The pattern of the opposed spins is in doubt, since the order that was lowest in rougher runs seems to lack a change of structure by which the ground state gained.", "A distortion to a lower symmetry shifts atoms by up to 0.02 Å, which is averaged out in the structure that is given.", "The ground state's bands, in r²SCAN, touch or overlap only slightly, and that functional can close a real gap."]}, "run_times": {"this_property": ["r²SCAN single point with band energies (18 atoms, 408 k-points, bands at 504 k-points, spin-polarised): 3.5 min on 16 vCPUs (AMD EPYC).", "BoltzTraP2, band interpolation and Boltzmann transport for one spin (18 atoms, 7 bands, 426 irreducible k-points): 3 s on 16 vCPUs (AMD EPYC).", "r²SCAN single point, 8 runs (spin-polarised): from 1.9 min (18 atoms, 192 k-points) to 12 min (36 atoms, 96 k-points) on 16 vCPUs, summing to 44 min.", "Together these used 13 vCPU-hours."]}}